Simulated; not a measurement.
{"formula": "CsLaSiS4", "space_group": "P2_1/m", "property": "band gap", "method": {"name": "HSE06, without phonons or spin–orbit coupling, but for the values that name the coupling", "program": "dft", "known_error": "In our tests on 150 semiconductors to which it gave 1 to 4 eV, HSE06 missed the measured gap by 0.3 eV on average, and was up to about 1 eV too narrow in ionic ones."}, "notes": ["HSE06's band edges were sought on its k-mesh, at points where the ground state's bands lie at or near their edges, and where its own levels pointed to a narrower gap. So a place that symmetry doesn't fix is usually taken from those bands, and is only rough.", "Coordinates of k are in the reciprocal axes of the conventional cell."], "structure": {"cell": {"a": 6.483, "b": 6.702, "c": 9.454, "beta": 109.4}, "sites": [["Cs", "2e", 0.2159, 0.25, 0.4323], ["La", "2e", 0.2681, 0.25, 0.9552], ["Si", "2e", 0.6979, 0.25, 0.8219], ["S", "2e", 0.8885, 0.25, 0.0542], ["S", "2e", 0.8917, 0.25, 0.6831], ["S", "4f", 0.4854, -0.0006, 0.7856]], "relaxed_in": "r²SCAN+rVV10", "starting_structure": "a calculated one from the Alexandria database"}, "values": {"band_gap_eV": 3.75, "gap_type": "indirect", "valence_top_at": "Γ", "conduction_bottom_at": "near k = (0.38, 0, −0.15)", "least_direct_gap_eV": 3.8, "least_direct_gap_at": "near k = (0.38, 0, −0.15)", "band_gap_with_spin_orbit_eV": 3.75}, "ground_state": {"method": "r²SCAN+rVV10", "program": "dft", "energy_above_hull_meV_per_atom": 0, "band_gap_eV": 3.18, "magnetic_order": "none"}, "notes_on_the_results": {"notes": ["Spin–orbit coupling doesn't change the gap in r²SCAN on this structure, and so is taken not to change HSE06's."]}, "run_times": {"this_property": ["HSE06 single point with band energies (14 atoms, 18 k-points, bands at 8 k-points): 16 s on 16 vCPUs (AMD EPYC).", "r²SCAN single point, 2 runs (14 atoms): 6 s (24 k-points) and 15 s (96 k-points) on 4 vCPUs (AMD EPYC).", "r²SCAN single point with band energies, 2 runs (14 atoms, 24 k-points): 8 s (bands at 49 k-points) and 9 s (bands at 85 k-points) on 16 vCPUs (AMD EPYC).", "r²SCAN single point with band energies (14 atoms, 24 k-points, bands at 30 k-points): 13 s on 4 vCPUs (AMD EPYC).", "r²SCAN+SOC single point with band energies (14 atoms, 24 k-points, with a search for the band edges over many further k-points): 17 s on 16 vCPUs (AMD EPYC).", "Together these used 16 vCPU-minutes.", "Of these, the runs added for a study of the band edges with spin–orbit coupling (methods run: r²SCAN, r²SCAN+SOC) used 11 vCPU-minutes.", "A calculation may also rest on runs that weren't added for it."]}}